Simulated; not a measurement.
{"formula": "ZrSe3", "space_group": "P2_1/m", "property": "relaxed structure and ground state", "method": {"name": "PBE", "program": "dft", "in_general": "The crystal is relaxed with density functional theory in a plane-wave PAW code, using PBE, a GGA functional, with spin. DFT starts from a learned potential's guess (PET-MAD or PET-OMat) where that lies near the starting structure, and from the starting structure too where the guess goes far. A few collinear magnetic orders are tried wherever a moment survives, and the relaxation keeps the starting symmetry unless such an order lowers it. All this is at 0 K, for perfectly ordered crystals, without zero-point energy, spin–orbit coupling, a Hubbard U or long-range dispersion forces."}, "values": {"volume_Å3_per_atom": 26.55, "density_g_per_cm3": 5.13, "formation_energy_eV_per_atom": -1.071, "band_gap_eV": 0.44, "least_direct_gap_eV": 0.62, "magnetic_order": "none"}, "structure": {"cell": {"a": 5.484, "b": 3.78, "c": 10.306, "beta": 96.09}, "sites": [["Zr", "2e", 0.2211, 0.25, 0.3553], ["Se", "2e", 0.0269, 0.25, 0.8039], ["Se", "2e", 0.5939, 0.25, 0.8036], ["Se", "2e", 0.74, 0.25, 0.4498]], "relaxed_in": "PBE", "starting_structure": "a measured one from the Crystallography Open Database", "before_relaxation": {"space_group": "P2_1/m", "cell": {"a": 5.41, "b": 3.77, "c": 9.45, "beta": 97.5}, "sites": [["Zr", "2e", 0.215, 0.25, 0.343], ["Se", "2e", 0.045, 0.25, 0.825], ["Se", "2e", 0.612, 0.25, 0.831], ["Se", "2e", 0.736, 0.25, 0.447]]}}, "measured": ["Measured at an unlisted temperature: a = 5.410 Å, b = 3.770 Å, c = 9.450 Å and β = 97.50° (Naturwissenschaften 45, 416, 1958; COD 1538873). The relaxed volume is 11.2% larger. In the measured cell, the relaxed fractional coordinates put every atom within 0.27 Å of its measured place."], "notes_on_the_results": {"notes": ["Relaxed ZrSe₃: space group P2_1/m, 8 atoms in the primitive cell, 26.55 Å³ per atom, 5.13 g/cm³", "Neighbours: Zr has 8 Se (2 at 2.75, 4 at 2.76 and 2 at 2.91 Å). Se1 has 1 Se at 2.37 Å and 2 Zr at 2.76 Å. Se2 has 1 Se at 2.37 Å and 2 Zr at 2.76 Å. Se3 has 4 Zr (2 at 2.75 and 2 at 2.91 Å). The shortest Zr–Zr distance is 3.78 Å.", "The strongest bonds, judged by their lengths, form layers, and the shortest contact between those is Se–Se at 4.50 Å.", "Formation energy: −1.071 eV per atom, from hcp Zr (space group P6_3/mmc) and trigonal Se (space group P3_121).", "Magnetism: no moments survive from a start with parallel spins.", "Band gap (PBE): 0.44 eV, indirect, from Γ to the zone-boundary point k = (0.5, 0, −0.5). The least direct gap is 0.62 eV, at the zone-boundary point k = (0, 0, 0.5). Here k is in the reciprocal axes of the conventional cell."]}, "run_times": {"this_calculation": ["PBE single point, 2 runs (8 atoms): 41 s (48 k-points, spin-polarised) and 52 s (192 k-points) on 4 vCPUs (Intel Xeon).", "PBE relaxation (8 atoms, 96 k-points, 10 steps): 1.9 min on 4 vCPUs (Intel Xeon).", "PBE relaxation (8 atoms, 180 k-points, 4 steps): 7 s on 16 vCPUs (AMD EPYC).", "PBE single point with band energies, 2 runs (8 atoms, 120 k-points): 12 s (bands at 40 k-points) and 20 s (bands at 183 k-points) on 4 vCPUs (Intel Xeon).", "Together these used 18 vCPU-minutes."]}}